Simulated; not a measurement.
{"step": "CH2OH* → CHOH* + H*", "face": "RuAl(100)", "about": "Part of a network of reactions for the thermal atomic layer deposition of RuAl on itself. The slab was cut from the crystal at rev-vdW-DF2's lattice (a = 2.993 Å), and is 8.8 Å thick, with its lowest 57% of atoms held and Al outermost. In rev-vdW-DF2 it had the lowest surface energy of 8 endings of 5 low-index faces that aren't polar, each in its smallest cell, at chemical potentials midway between those of the film's equilibria with its two neighbouring solids. In rev-vdW-DF2's tests of this slab with Cl, CO and an adatom, a finer k-mesh than the energies' moved an energy of adsorption by up to 0.02 eV (0.9%), a wider cell (where the site was the same) by 0.02 eV (0.9%), and more held layers by 0.02 eV (1.2%), where the percentages are of those energies' mean size.", "method": "Plane-wave PAW DFT in our DFT code. rev-vdW-DF2 made the structures and vibrations, from starts that learned potentials proposed, and r²SCAN+rVV10, optB88-vdW and RPBE are single points on those structures. optB88-vdW is close kin to rev-vdW-DF2, so their agreement shows little, and RPBE has no dispersion, so it binds large fragments too weakly. A star marks what is adsorbed. Each fragment is alone in its cell on a clean face, where a film that grows is crowded and rough. Energies are electronic, with no zero-point energy unless they say so. The slab is Al48Ru36, with its lowest 48 atoms held, in a cell of 1.07 nm² by 25 Å, with a dipole correction. Its k-mesh is 2×2 shifted for structures and 3×3 for energies, which are extrapolated from a Gaussian smearing of 0.2 eV. Each energy had a search for lower electronic states. rev-vdW-DF2's also tested for a magnet, and the other methods have spin only where it found one. Wavenumbers are with the slab held still, so by the reduced mass the stretch of a bond to one of its atoms is too low, by up to about half where that atom is much the lighter. Reactants and products are each at their lowest found, and apart, from runs that aren't among those timed here. Atoms count as bonded within 1.22 times the sum of their covalent radii plus 0.1 Å, and hollows of different stacking aren't told apart.", "search": "The learned potential PET-MAD began 18 scans and 40 guesses with the bonds half made, and refined the lowest, which it also tried at 24 other places. Another learned potential climbed from 32 copies of the lowest tops. DFT tried 3 of the lowest paths, and a lower one may exist. Moves between sites and conformers are taken to be faster than the step. One calculator jumped between all these structures, which is the likely cause of any warning on its trajectory's energy.", "known_errors": ["Against 15 barriers of small molecules on Ru, Rh, Ir and NiAl, derived from measurements (three are those of functionals that match molecular beams, one of them RPBE), the mean absolute error was 0.41 eV (46% of the mean size) in rev-vdW-DF2, 0.50 (55%) in r²SCAN+rVV10, 0.35 (39%) in optB88-vdW and 0.16 (18%) in RPBE. On average rev-vdW-DF2 put the 7 from the gas 0.56 eV (77%) too low, the 5 splittings on the surface 0.29 eV (31%) too low and the 3 recombinations 0.28 eV (22%) too high. In rev-vdW-DF2, 29 differences between them of over 0.2 eV (0.87 on average) were 58% off, and 86% had the right sign. So rev-vdW-DF2 missed our pass mark (0.2 eV and 25%, with differences under 50% off and 85% right in sign). RPBE met it. Trends between faces are barely tested. No measured case had a halogen, a precursor or a large ligand, or was on Mo or a silicide.", "A random 162 steps were searched again on PET-MAD alone, about three times as hard and from another seed. In rev-vdW-DF2 its top was over 0.1 eV lower (about 14% of a typical barrier) in 24, and that much higher in 11. Only 10 of the lower ones were converged saddles that lead to the products, and those were at most 0.5 eV lower.", "As a test of the program alone, VASP made r²SCAN+rVV10 single points on the same structures for 1099 steps of smaller fragments without spin. Its barriers differed from our DFT code's by a mean 0.004 eV (0.6% of their mean size), and by at most 0.03."], "outcome": "The top is a saddle that was converged on DFT's forces, with a negative curvature along its mode. DFT relaxations from its two sides gave the structures before and after it. Those could stop at 0.05 eV/Å, so either may be a shelf and no true minimum.", "top_above_the_reactants_eV": {"rev-vdW-DF2": 1.95, "r²SCAN+rVV10": 2.0, "optB88-vdW": 2.02, "RPBE": 2.07, "range": "0.12 eV, 6% of their mean size (0.07 eV without RPBE)"}, "reaction_energy_eV": {"rev-vdW-DF2": 1.11, "r²SCAN+rVV10": 1.21, "optB88-vdW": 1.11, "RPBE": 1.26, "range": "0.15 eV, 13% of their mean size (0.10 eV without RPBE)", "signs": "agree"}, "rates": {"about": "By transition-state theory, at kT/h over the highest in free energy of the top and the two sides, with no tunnelling, diffusion or count of equivalent paths. Where two fragments meet, a constant is per site, and is to be multiplied by both coverages. The adsorbate's atoms vibrate harmonically on a rigid slab, with imaginary modes and those under 50 cm⁻¹ raised to that, which understates the entropy of what is loosely bound.", "°C": [200, 300, 400], "forward": {"rev-vdW-DF2_zero_point_change_to_the_top_eV": -0.22, "rev-vdW-DF2_prefactor_over_the_top_at_300_°C_per_s": "6.1e+12", "log10_rate_constant_per_s": {"rev-vdW-DF2": [-5.7, -2.4, -0.1], "r²SCAN+rVV10": [-6.3, -2.9, -0.5], "optB88-vdW": [-6.5, -3.1, -0.6], "RPBE": [-7.0, -3.5, -1.0], "range": [1.3, 1.1, 0.9], "range_without_RPBE": [0.8, 0.7, 0.5]}}, "backward": {"rev-vdW-DF2_zero_point_change_to_the_top_eV": -0.06, "rev-vdW-DF2_prefactor_over_the_top_at_300_°C_per_s": "1.1e+13", "log10_rate_constant_per_s": {"rev-vdW-DF2": [4.7, 6.2, 7.3], "r²SCAN+rVV10": [5.2, 6.6, 7.6], "optB88-vdW": [4.0, 5.6, 6.8], "RPBE": [5.0, 6.5, 7.5], "range": [1.2, 1.0, 0.8], "range_without_RPBE": [1.2, 1.0, 0.8]}}}, "in_rev-vdW-DF2": {"apart": {"CH2OH*": "C to 1 Al; O to 1 Al", "CHOH*": "C to 2 Al and 1 Ru; O to 1 Al", "H*": "H to 1 Al"}, "along_the_path": {"before": {"eV_against_the_top_on_the_structures_mesh": -1.94, "parting_C1–H2_Å": 1.1, "bonded": "C to 1 Al; O to 1 Al"}, "top": {"eV_against_the_top_on_the_structures_mesh": 0.0, "parting_C1–H2_Å": 1.78, "bonded": "C to 1 Al; H to 1 Ru; O to 1 Al"}, "after": {"eV_against_the_top_on_the_structures_mesh": -0.74, "parting_C1–H2_Å": 2.67, "bonded": "C to 2 Al and 1 Ru; H to 1 Ru; O to 1 Al"}}, "at_the_top": {"bonds_to_the_slab_Å": {"C1–Al(s)": [1.97], "H2–Ru(s)": [1.78], "O4–Al(s)": [1.98]}, "own_bonds_Å": {"C1–H3": 1.1, "C1–O4": 1.51, "O4–H5": 0.98}, "bader_charge_e": -1.33, "bader_charges_e": {"C1": -0.44, "H2": -0.25, "H3": 0.01, "O4": -1.21, "H5": 0.56}, "work_function_eV": {"clean": 3.36, "with_it": 3.31}, "d_band_centre_of_the_bonded_atoms_when_clean_eV": -1.24, "largest_move_of_a_slab_atom_Å": 0.22, "wavenumbers_cm-1": "618i 111 210 310 351 441 483 522 754 854 960 1058 1216 2992 3558", "structure_Å": "C1 0.00 0.00 1.90; H2 -1.15 0.24 0.56; H3 -0.26 0.47 2.86; O4 -0.53 -1.41 1.97; H5 0.12 -1.96 2.45; Al(s) 0.89 0.48 0.21; Ru(s) -1.26 0.06 -1.21; Al(s) -0.82 -2.03 0.11"}}, "run_times": ["a search for a fragment's poses with the learned potential PET-MAD (89 atoms): 168 s on 16 vCPUs (AMD EPYC).", "a search for a step's saddles with the learned potential PET-MAD (89 atoms): 747 s on 16 vCPUs (AMD EPYC).", "rev-vdW-DF2 search for a saddle and its ends in our DFT code, with the learned potential PET-MAD choosing the steps (89 atoms): 816 s on 16 vCPUs (AMD EPYC).", "rev-vdW-DF2 relaxation of a slab in our DFT code (84 atoms): 28 s on 16 vCPUs (AMD EPYC).", "rev-vdW-DF2 single point on a slab in our DFT code, with a search for lower electronic states, 3 runs (84 to 89 atoms): 19 to 523 s each on 16 vCPUs (AMD EPYC).", "r²SCAN+rVV10 single point on a slab in our DFT code, with a search for lower electronic states, 2 runs (84 to 89 atoms): 89 to 165 s each on 16 vCPUs (AMD EPYC).", "optB88-vdW single point on a slab in our DFT code, with a search for lower electronic states, 2 runs (84 to 89 atoms): 42 to 61 s each on 16 vCPUs (AMD EPYC).", "RPBE single point on a slab in our DFT code, with a search for lower electronic states, 2 runs (84 to 89 atoms): 21 to 43 s each on 16 vCPUs (AMD EPYC).", "searches for saddles and their ends with a learned potential, and not DFT (89 atoms): 32 s on one shared H100.", "rev-vdW-DF2 force constants of an adsorbate by finite differences in our DFT code (89 atoms): 494 s on 16 vCPUs (AMD EPYC)."]}